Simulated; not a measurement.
{"formula": "YMn2O5", "space_group": "Pbam", "property": "infrared spectrum", "method": {"name": "r²SCAN+U (U = 1.7 eV on Mn), from the harmonic vibrations at Γ and the Born charges, with those charges from Berry phases, and with the electronic permittivity in HSE06", "program": "dft", "known_error": "In our tests of r²SCAN on 200 measured infrared and Raman lines of 41 crystals, half of the frequencies were within 1.6% and nine in ten within 7%, soft ones worst, but no intensity was compared with a measurement; none of those tests was on a magnet."}, "notes": ["In our tests HSE06's electronic permittivity was 5% below the measured one in MnO, and 7 to 25% below PBEsol+U's in four oxides.", "By symmetry, the optical modes are 13Ag + 13B1g + 11B2g + 11B3g, seen in Raman spectra alone; 8B1u + 14B2u + 14B3u, seen in infrared spectra alone; and 9Au, seen in neither.", "Only a few kinds of bond are examined in naming a mode's motion, so it may also stretch others.", "The magnetic order has less symmetry than the atoms, and the modes are averaged over its domains, so any splitting that it causes is left out.", "The lines are at their harmonic, transverse frequencies. Stability away from Γ wasn't calculated. Intensities are areas, averaged over directions and for a mole of the formula as it's written. A relative one has the largest as 100, and is null where symmetry forbids the line. Brackets give the direction of the field that is absorbed. Only the main shares of the kinetic energy are given.", "The remaining notes are on the crystal's structure and ground state.", "In our tests on oxides, the gap in r²SCAN with a U missed measured ones by 0.5 eV on average, and was about as often too wide as too narrow.", "r²SCAN+U can choose the wrong magnetic order, or give one to a crystal that really has none."], "structure": {"cell": {"a": 7.266, "b": 8.49, "c": 5.686}, "sites": [["Y", "4g", 0.1379, 0.3288, 0], ["Mn", "4e", 0, 0, 0.2548], ["Mn", "4h", 0.0873, 0.6507, 0.5], ["O", "4f", 0, 0.5, 0.2713], ["O", "4g", 0.1624, 0.056, 0], ["O", "4h", 0.1512, 0.0675, 0.5], ["O", "8i", 0.1053, 0.794, 0.2428]], "relaxed_in": "r²SCAN+U (U = 1.7 eV on Mn)", "starting_structure": "a calculated one from the Materials Project"}, "values": {"infrared_active_lines": 36, "strongest_line_cm-1": 447, "its_intensity_km_per_mol": 1769, "total_intensity_km_per_mol": 7058, "highest_polar_longitudinal_frequency_cm-1": 738, "lines": [{"frequency_cm-1": 110, "symmetry": "B2u (∥ b)", "relative_intensity": 0, "raman_active": false, "kinetic_energy": "O 35%, Mn 35%, Y 29%"}, {"frequency_cm-1": 126, "symmetry": "B3u (∥ a)", "relative_intensity": 0, "raman_active": false, "kinetic_energy": "Mn 46%, O 28%, Y 27%"}, {"frequency_cm-1": 137, "symmetry": "Au", "relative_intensity": null, "raman_active": false, "kinetic_energy": "Mn 57%, O 31%"}, {"frequency_cm-1": 137, "symmetry": "B2g", "relative_intensity": null, "raman_active": true, "kinetic_energy": "Y 79%"}, {"frequency_cm-1": 141, "symmetry": "Ag", "relative_intensity": null, "raman_active": true, "kinetic_energy": "Y 80%"}, {"frequency_cm-1": 145, "symmetry": "B3g", "relative_intensity": null, "raman_active": true, "kinetic_energy": "Y 79%"}, {"frequency_cm-1": 153, "symmetry": "Au", "relative_intensity": null, "raman_active": false, "kinetic_energy": "Y 65%, Mn 22%"}, {"frequency_cm-1": 169, "symmetry": "B1u (∥ c)", "relative_intensity": 3, "raman_active": false, "kinetic_energy": "Mn 47%, Y 33%, O 21%"}, {"frequency_cm-1": 172, "symmetry": "B3u (∥ a)", "relative_intensity": 5, "raman_active": false, "kinetic_energy": "Y 51%, Mn 38%"}, {"frequency_cm-1": 181, "symmetry": "Ag", "relative_intensity": null, "raman_active": true, "kinetic_energy": "Y 74%, O 17%"}, {"frequency_cm-1": 184, "symmetry": "B2u (∥ b)", "relative_intensity": 0, "raman_active": false, "kinetic_energy": "Mn 53%, Y 32%"}, {"frequency_cm-1": 187, "symmetry": "B1g", "relative_intensity": null, "raman_active": true, "kinetic_energy": "Y 69%, Mn 19%"}, {"frequency_cm-1": 189, "symmetry": "B3u (∥ a)", "relative_intensity": 3, "raman_active": false, "kinetic_energy": "Y 67%, Mn 24%"}, {"frequency_cm-1": 194, "symmetry": "B2u (∥ b)", "relative_intensity": 4, "raman_active": false, "kinetic_energy": "Y 62%, Mn 25%"}, {"frequency_cm-1": 201, "symmetry": "B3g", "relative_intensity": null, "raman_active": true, "kinetic_energy": "O 44%, Mn 39%, Y 16%"}, {"frequency_cm-1": 209, "symmetry": "B1g", "relative_intensity": null, "raman_active": true, "kinetic_energy": "O 61%, Mn 36%"}, {"frequency_cm-1": 219, "symmetry": "B3u (∥ a)", "relative_intensity": 2, "raman_active": false, "kinetic_energy": "O 59%, Mn 36%"}, {"frequency_cm-1": 222, "symmetry": "B2g", "relative_intensity": null, "raman_active": true, "kinetic_energy": "Mn 53%, O 45%"}, {"frequency_cm-1": 226, "symmetry": "Ag", "relative_intensity": null, "raman_active": true, "kinetic_energy": "Mn 88%"}, {"frequency_cm-1": 229, "symmetry": "B2u (∥ b)", "relative_intensity": 0, "raman_active": false, "kinetic_energy": "O 40%, Y 35%, Mn 26%"}, {"frequency_cm-1": 233, "symmetry": "Ag", "relative_intensity": null, "raman_active": true, "kinetic_energy": "O 68%, Y 27%"}, {"frequency_cm-1": 235, "symmetry": "B1g", "relative_intensity": null, "raman_active": true, "kinetic_energy": "Y 92%"}, {"frequency_cm-1": 245, "symmetry": "B2g", "relative_intensity": null, "raman_active": true, "kinetic_energy": "Mn 70%, O 25%"}, {"frequency_cm-1": 250, "symmetry": "Au", "relative_intensity": null, "raman_active": false, "kinetic_energy": "Mn 50%, O 28%, Y 22%"}, {"frequency_cm-1": 256, "symmetry": "B1g", "relative_intensity": null, "raman_active": true, "kinetic_energy": "Mn 39%, O 35%, Y 27%"}, {"frequency_cm-1": 257, "symmetry": "B3g", "relative_intensity": null, "raman_active": true, "kinetic_energy": "Mn 78%, O 22%"}, {"frequency_cm-1": 259, "symmetry": "B2u (∥ b)", "relative_intensity": 1, "raman_active": false, "kinetic_energy": "Mn 58%, O 41%"}, {"frequency_cm-1": 260, "symmetry": "B3u (∥ a)", "relative_intensity": 11, "raman_active": false, "kinetic_energy": "Mn 55%, O 34%"}, {"frequency_cm-1": 280, "symmetry": "B3g", "relative_intensity": null, "raman_active": true, "kinetic_energy": "O 64%, Mn 32%"}, {"frequency_cm-1": 286, "symmetry": "B1u (∥ c)", "relative_intensity": 13, "raman_active": false, "kinetic_energy": "Mn 41%, Y 35%, O 24%"}, {"frequency_cm-1": 298, "symmetry": "B2g", "relative_intensity": null, "raman_active": true, "kinetic_energy": "O 59%, Mn 32%"}, {"frequency_cm-1": 303, "symmetry": "Au", "relative_intensity": null, "raman_active": false, "kinetic_energy": "O 95%"}, {"frequency_cm-1": 305, "symmetry": "B1u (∥ c)", "relative_intensity": 0, "raman_active": false, "kinetic_energy": "O 96%"}, {"frequency_cm-1": 308, "symmetry": "B3g", "relative_intensity": null, "raman_active": true, "kinetic_energy": "O 65%, Mn 35%"}, {"frequency_cm-1": 310, "symmetry": "B2g", "relative_intensity": null, "raman_active": true, "kinetic_energy": "O 71%, Mn 27%"}, {"frequency_cm-1": 326, "symmetry": "B2u (∥ b)", "relative_intensity": 4, "raman_active": false, "kinetic_energy": "O 84%, Mn 16%"}, {"frequency_cm-1": 330, "symmetry": "B1g", "relative_intensity": null, "raman_active": true, "kinetic_energy": "Mn 71%, O 24%"}, {"frequency_cm-1": 333, "symmetry": "B3u (∥ a)", "relative_intensity": 0, "raman_active": false, "kinetic_energy": "O 66%, Mn 32%"}, {"frequency_cm-1": 340, "symmetry": "Ag", "relative_intensity": null, "raman_active": true, "kinetic_energy": "Mn 62%, O 36%"}, {"frequency_cm-1": 350, "symmetry": "B3g", "relative_intensity": null, "raman_active": true, "kinetic_energy": "Mn 51%, O 49%"}, {"frequency_cm-1": 354, "symmetry": "B2g", "relative_intensity": null, "raman_active": true, "kinetic_energy": "O 49%, Mn 49%"}, {"frequency_cm-1": 354, "symmetry": "Ag", "relative_intensity": null, "raman_active": true, "kinetic_energy": "O 79%, Mn 17%"}, {"frequency_cm-1": 360, "symmetry": "B3u (∥ a)", "relative_intensity": 19, "raman_active": false, "kinetic_energy": "O 84%"}, {"frequency_cm-1": 370, "symmetry": "B2u (∥ b)", "relative_intensity": 2, "raman_active": false, "kinetic_energy": "O 55%, Mn 40%"}, {"frequency_cm-1": 384, "symmetry": "B1g", "relative_intensity": null, "raman_active": true, "kinetic_energy": "O 82%, Mn 17%"}, {"frequency_cm-1": 397, "symmetry": "B3u (∥ a)", "relative_intensity": 4, "raman_active": false, "kinetic_energy": "O 73%, Mn 27%"}, {"frequency_cm-1": 422, "symmetry": "B2u (∥ b)", "relative_intensity": 2, "raman_active": false, "kinetic_energy": "O 85%"}, {"frequency_cm-1": 438, "symmetry": "B1g", "relative_intensity": null, "raman_active": true, "kinetic_energy": "O 51%, Mn 47%"}, {"frequency_cm-1": 440, "symmetry": "Ag", "relative_intensity": null, "raman_active": true, "kinetic_energy": "Mn 63%, O 36%"}, {"frequency_cm-1": 441, "symmetry": "Au", "relative_intensity": null, "raman_active": false, "kinetic_energy": "O 71%, Mn 29%", "motion": "stretches Mn–O"}, {"frequency_cm-1": 447, "symmetry": "B1u (∥ c)", "relative_intensity": 100, "raman_active": false, "kinetic_energy": "O 77%, Mn 23%", "motion": "stretches Mn–O"}, {"frequency_cm-1": 449, "symmetry": "Au", "relative_intensity": null, "raman_active": false, "kinetic_energy": "O 99%"}, {"frequency_cm-1": 458, "symmetry": "B3g", "relative_intensity": null, "raman_active": true, "kinetic_energy": "O 77%, Mn 23%", "motion": "stretches Mn–O"}, {"frequency_cm-1": 458, "symmetry": "Ag", "relative_intensity": null, "raman_active": true, "kinetic_energy": "O 93%"}, {"frequency_cm-1": 459, "symmetry": "B1u (∥ c)", "relative_intensity": 13, "raman_active": false, "kinetic_energy": "O 92%"}, {"frequency_cm-1": 464, "symmetry": "B2u (∥ b)", "relative_intensity": 38, "raman_active": false, "kinetic_energy": "O 81%, Mn 17%"}, {"frequency_cm-1": 468, "symmetry": "B2g", "relative_intensity": null, "raman_active": true, "kinetic_energy": "O 98%", "motion": "stretches Mn–O"}, {"frequency_cm-1": 470, "symmetry": "B3g", "relative_intensity": null, "raman_active": true, "kinetic_energy": "O 92%", "motion": "stretches Mn–O"}, {"frequency_cm-1": 477, "symmetry": "B2g", "relative_intensity": null, "raman_active": true, "kinetic_energy": "O 81%, Mn 18%", "motion": "stretches Mn–O"}, {"frequency_cm-1": 487, "symmetry": "B3u (∥ a)", "relative_intensity": 2, "raman_active": false, "kinetic_energy": "O 88%"}, {"frequency_cm-1": 491, "symmetry": "B1g", "relative_intensity": null, "raman_active": true, "kinetic_energy": "O 83%, Mn 16%"}, {"frequency_cm-1": 493, "symmetry": "B2u (∥ b)", "relative_intensity": 56, "raman_active": false, "kinetic_energy": "O 81%, Mn 18%", "motion": "stretches Mn–O"}, {"frequency_cm-1": 493, "symmetry": "B2g", "relative_intensity": null, "raman_active": true, "kinetic_energy": "O 76%, Mn 24%", "motion": "stretches Mn–O"}, {"frequency_cm-1": 501, "symmetry": "B3g", "relative_intensity": null, "raman_active": true, "kinetic_energy": "O 92%", "motion": "stretches Mn–O"}, {"frequency_cm-1": 504, "symmetry": "B3u (∥ a)", "relative_intensity": 5, "raman_active": false, "kinetic_energy": "O 83%, Mn 17%", "motion": "stretches Mn–O"}, {"frequency_cm-1": 510, "symmetry": "B3u (∥ a)", "relative_intensity": 0, "raman_active": false, "kinetic_energy": "O 86%", "motion": "stretches Mn–O"}, {"frequency_cm-1": 519, "symmetry": "Ag", "relative_intensity": null, "raman_active": true, "kinetic_energy": "O 96%"}, {"frequency_cm-1": 522, "symmetry": "B2g", "relative_intensity": null, "raman_active": true, "kinetic_energy": "O 94%", "motion": "stretches Mn–O"}, {"frequency_cm-1": 530, "symmetry": "Au", "relative_intensity": null, "raman_active": false, "kinetic_energy": "O 84%, Mn 16%", "motion": "stretches Mn–O"}, {"frequency_cm-1": 532, "symmetry": "B1u (∥ c)", "relative_intensity": 25, "raman_active": false, "kinetic_energy": "O 73%, Mn 27%", "motion": "stretches Mn–O"}, {"frequency_cm-1": 541, "symmetry": "B3g", "relative_intensity": null, "raman_active": true, "kinetic_energy": "O 93%", "motion": "stretches Mn–O"}, {"frequency_cm-1": 546, "symmetry": "Ag", "relative_intensity": null, "raman_active": true, "kinetic_energy": "O 81%, Mn 19%", "motion": "stretches Mn–O"}, {"frequency_cm-1": 547, "symmetry": "B2u (∥ b)", "relative_intensity": 23, "raman_active": false, "kinetic_energy": "O 92%", "motion": "stretches Mn–O"}, {"frequency_cm-1": 558, "symmetry": "B1g", "relative_intensity": null, "raman_active": true, "kinetic_energy": "O 99%"}, {"frequency_cm-1": 563, "symmetry": "Au", "relative_intensity": null, "raman_active": false, "kinetic_energy": "O 80%, Mn 20%", "motion": "stretches Mn–O"}, {"frequency_cm-1": 564, "symmetry": "B1u (∥ c)", "relative_intensity": 2, "raman_active": false, "kinetic_energy": "O 95%", "motion": "stretches Mn–O"}, {"frequency_cm-1": 568, "symmetry": "B1g", "relative_intensity": null, "raman_active": true, "kinetic_energy": "O 72%, Mn 27%", "motion": "stretches Mn–O"}, {"frequency_cm-1": 572, "symmetry": "B2u (∥ b)", "relative_intensity": 9, "raman_active": false, "kinetic_energy": "O 80%, Mn 19%", "motion": "stretches Mn–O"}, {"frequency_cm-1": 584, "symmetry": "B3g", "relative_intensity": null, "raman_active": true, "kinetic_energy": "O 92%", "motion": "stretches Mn–O"}, {"frequency_cm-1": 592, "symmetry": "B2g", "relative_intensity": null, "raman_active": true, "kinetic_energy": "O 93%", "motion": "stretches Mn–O"}, {"frequency_cm-1": 603, "symmetry": "B1g", "relative_intensity": null, "raman_active": true, "kinetic_energy": "O 94%", "motion": "stretches Mn–O"}, {"frequency_cm-1": 615, "symmetry": "B3u (∥ a)", "relative_intensity": 26, "raman_active": false, "kinetic_energy": "O 77%, Mn 23%", "motion": "stretches Mn–O"}, {"frequency_cm-1": 628, "symmetry": "B3u (∥ a)", "relative_intensity": 0, "raman_active": false, "kinetic_energy": "O 93%", "motion": "stretches Mn–O"}, {"frequency_cm-1": 631, "symmetry": "Ag", "relative_intensity": null, "raman_active": true, "kinetic_energy": "O 93%", "motion": "stretches Mn–O"}, {"frequency_cm-1": 635, "symmetry": "B1u (∥ c)", "relative_intensity": 12, "raman_active": false, "kinetic_energy": "O 93%", "motion": "stretches Mn–O"}, {"frequency_cm-1": 639, "symmetry": "Ag", "relative_intensity": null, "raman_active": true, "kinetic_energy": "O 90%", "motion": "stretches Mn–O"}, {"frequency_cm-1": 641, "symmetry": "Au", "relative_intensity": null, "raman_active": false, "kinetic_energy": "O 98%", "motion": "stretches Mn–O"}, {"frequency_cm-1": 643, "symmetry": "B2u (∥ b)", "relative_intensity": 10, "raman_active": false, "kinetic_energy": "O 83%, Mn 17%", "motion": "stretches Mn–O"}, {"frequency_cm-1": 680, "symmetry": "B2u (∥ b)", "relative_intensity": 0, "raman_active": false, "kinetic_energy": "O 86%", "motion": "stretches Mn–O"}, {"frequency_cm-1": 688, "symmetry": "B1g", "relative_intensity": null, "raman_active": true, "kinetic_energy": "O 93%", "motion": "stretches Mn–O"}, {"frequency_cm-1": 701, "symmetry": "B1g", "relative_intensity": null, "raman_active": true, "kinetic_energy": "O 92%", "motion": "stretches Mn–O"}, {"frequency_cm-1": 702, "symmetry": "B3u (∥ a)", "relative_intensity": 2, "raman_active": false, "kinetic_energy": "O 82%, Mn 18%", "motion": "stretches Mn–O"}, {"frequency_cm-1": 704, "symmetry": "Ag", "relative_intensity": null, "raman_active": true, "kinetic_energy": "O 94%", "motion": "stretches Mn–O"}]}, "ground_state": {"method": "r²SCAN+U", "program": "dft", "energy_above_hull_meV_per_atom": 0, "magnetic_order": "antiferromagnetic"}, "notes_on_the_results": {"notes": ["The Born charges, as means over directions and each element's atoms, are 4.00 for Y, 3.56 for Mn and −2.23 for O. A line's dipole needn't follow from the mean Born charges, since their principal values run from 2.17 to 5.60 for Mn and from −3.33 to −0.87 for O."]}, "run_times": {"this_property": ["r²SCAN+U finite-difference Γ-point phonons with their ground state (64 atoms, 24 k-points, spin-polarised): 4.7 h on 16 vCPUs (AMD EPYC).", "r²SCAN+U single point with Berry-phase polarisation, 57 runs (64 atoms, 40 k-points, spin-polarised): 11 to 29 min each on 16 vCPUs, summing to 15 h.", "HSE06 single point (64 atoms, 8 k-points, spin-polarised): 36 min on 16 vCPUs (AMD EPYC).", "HSE06 DFPT permittivity and Born charges with their ground state (64 atoms, 8 k-points, spin-polarised): 91 min on 32 vCPUs (AMD EPYC).", "Together these used 379 vCPU-hours."]}}